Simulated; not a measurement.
{"material": "amorphous SiO₂/largely crystalline HfO₂ with an oxide layer of 75% Ca and 25% Na", "family": "dipole layers between amorphous silica and largely crystalline hafnia", "design": {"dopant": "Ca", "codopant": "Na", "share": 25}, "added_cations_1e14_per_cm2": {"Ca": 5.44, "Na": 1.81}, "method": "Learned potentials made this structure. NEP89 quenched the two films, and PET-MAD relaxed them, and then, with every mass set to 25 u, melted the middle of the stack at 5000 K, held it at 3200 K for 4.5 ps, cooled it to 1400 K in 9 ps and then to 100 K, and relaxed it. r²SCAN at 500 eV (PAW, Γ point, dipole correction) then relaxed it for up to 12 steps, towards 0.12 eV/Å. Atoms tagged 0 stayed where the potentials put them, and those tagged 2 moved as one body. The undoped stacks' and crystalline oxides' values were calculated beforehand in the DFT code, with the same PAW files. A threshold shift is the vacuum step of a blank, which is the same stack with a layer of HfO₂, less this stack's.", "check_against_measurements": "This method missed its check: for six elements, differences between mean shifts were 0.32 V off, where 0.25 was allowed and predicting no change gives 0.44. That supports a large change's direction, and not its size. The other quantities are unchecked. No measured shift was compared for Ca. No measured shift was compared for Na.", "limits": "There is no silicon channel, gate metal or fixed charge, and the layer was put at the interface by hand. The potentials have no explicit long-range electrostatics. PET-MAD's energies favour large dipoles more than r²SCAN's do, so it probably exaggerates differences between layers. The slab's free faces can set its gap. The melt's height is fixed by an assumed volume for each oxide, which the added thickness mostly repeats.", "note": "This is one small glass. Its step scatters from glass to glass by 0.6 to 1.2 V, depending on the layer, so only the mean of many is a prediction. A state's shares are as the DFT code divides it among the atoms, and another division would give other shares.", "zero_of_the_shifts": "The blank only adds HfO₂ to HfO₂, which should shift nothing, yet its vacuum step lies 0.26 ± 0.05 V from that of the stack with no layer, for an unknown cause. So the zero of these shifts is unsure by about that much, and those from the blank were mostly more negative than the measured ones.", "threshold_shift_of_all_cells_V": {"mean": -1.138, "standard_error": 0.086, "cells": 128, "mean_from_the_stack_with_no_layer": -0.874}, "r2SCAN": {"vacuum_step_hafnia_less_silica_eV": -1.025, "slab_gap_eV": 3.698, "highest_filled_state_shares": {"Si": 0.05, "O": 0.94, "Hf": 0.0, "Ca": 0.01, "Na": 0.0}, "lowest_empty_state_shares": {"Si": 0.0, "O": 0.45, "Hf": 0.55, "Ca": 0.0, "Na": 0.0}, "threshold_shift_V": -0.216, "largest_force_left_eV_per_angstrom": 0.114, "dopants": {"Ca": {"effective_coordination_number": 4.54, "oxygen_bond_angstrom": 2.33, "share_of_its_oxygens_on_Si": 0.72, "share_of_its_oxygens_on_Hf": 0.48}, "Na": {"effective_coordination_number": 5.18, "oxygen_bond_angstrom": 2.493, "share_of_its_oxygens_on_Si": 0.45, "share_of_its_oxygens_on_Hf": 0.64}}, "Si_O_Si_bridges": 40, "oxygens_on_one_Si": 17, "O_O_bonds": 0}, "structure_from_the_learned_potentials": {"cell_angstrom": [10.5, 10.5, 28.0], "elements": "Si Si O O O O Si Si O Si Si Si O O Si O O O O O Si Si Si O Si Si O O Si Si O Si O O O O O Si Si O O O O O O O O O O O Si O Si O O O Si O O O Si O O O O O O O O Si Si O O O O O Hf Hf Hf O O O Hf O O O O O Hf O Hf O Hf O O O O Hf O O Hf O Hf Hf Hf O O Hf Hf O Hf O O O O O Hf O O O O O Hf Hf Hf O Hf O Hf O O O O O O Hf O O O O O Hf O Hf Ca O O O Ca O O Na Ca Ca O O Ca Ca Na", "tags": "111011101000100000101010100111110001000011100110010010100101111001100101112111111212122221212121122212221112112222121112212121122211112222221121111111111111111", "positions_angstrom": [[9.278, 1.077, 11.79], [8.16, 1.033, 9.032], [2.066, 5.746, 9.423], [2.651, 1.291, 7.024], [3.87, 9.504, 13.612], [9.577, 0.003, 14.945], [4.475, 9.941, 12.123], [8.625, 1.405, 5.914], [10.394, 0.19, 12.633], [2.862, 2.906, 6.954], [1.826, 6.92, 8.307], [10.411, 3.842, 5.864], [8.612, 9.112, 12.496], [6.499, 3.457, 7.188], [7.624, 4.631, 7.232], [4.256, 3.054, 6.033], [7.015, 5.874, 6.408], [8.949, 10.359, 5.492], [6.948, 7.183, 12.578], [7.37, 8.236, 5.366], [9.828, 9.404, 13.612], [3.783, 0.12, 7.061], [2.873, 4.355, 9.779], [3.461, 9.398, 6.03], [7.295, 8.515, 11.773], [7.291, 8.768, 8.572], [8.755, 1.414, 7.557], [8.8, 2.378, 16.28], [0.322, 3.776, 11.125], [8.099, 3.997, 10.056], [10.289, 2.373, 11.649], [4.395, 4.671, 13.992], [2.096, 7.242, 5.161], [6.136, 8.044, 7.682], [7.091, 1.838, 5.428], [5.58, 3.66, 13.666], [9.135, 4.276, 6.777], [0.604, 6.722, 5.648], [6.324, 7.329, 6.218], [3.176, 3.6, 8.413], [2.935, 3.869, 13.824], [0.731, 8.537, 13.671], [7.599, 2.45, 9.661], [7.843, 4.937, 8.795], [9.776, 2.42, 5.282], [7.392, 8.153, 10.119], [1.72, 8.294, 9.167], [1.421, 3.504, 6.447], [3.222, 7.095, 7.484], [9.698, 4.323, 10.158], [3.409, 7.758, 6.006], [8.639, 8.682, 7.613], [5.231, 5.437, 16.982], [4.869, 7.239, 5.497], [3.569, 8.976, 11.056], [10.0, 7.893, 5.383], [8.78, 8.806, 5.964], [1.788, 0.242, 10.156], [7.026, 10.352, 8.82], [7.235, 4.369, 11.315], [1.352, 4.33, 13.781], [6.04, 9.561, 11.916], [1.747, 3.368, 10.475], [5.224, 0.85, 6.837], [3.758, 9.966, 8.522], [0.761, 4.781, 12.315], [4.163, 4.449, 10.674], [0.204, 5.249, 5.028], [0.657, 6.54, 7.266], [2.669, 9.547, 9.691], [5.748, 2.313, 6.316], [9.126, 0.515, 10.229], [1.04, 3.236, 16.715], [3.866, 1.773, 18.357], [7.852, 2.502, 22.967], [6.897, 5.409, 16.768], [8.742, 9.433, 16.558], [0.683, 4.512, 18.165], [10.229, 7.595, 18.743], [4.227, 0.997, 11.92], [10.385, 0.821, 17.718], [2.603, 6.006, 22.961], [6.932, 7.691, 18.42], [10.294, 2.505, 22.91], [7.404, 0.435, 17.352], [7.854, 6.0, 22.962], [2.596, 9.506, 22.964], [10.248, 7.757, 20.953], [8.999, 7.754, 22.54], [8.612, 6.355, 18.754], [6.412, 9.502, 21.44], [9.268, 3.707, 18.501], [9.0, 0.751, 22.542], [1.225, 5.713, 14.566], [7.525, 4.248, 21.15], [6.298, 6.005, 19.449], [8.625, 8.904, 18.586], [3.746, 0.753, 22.54], [4.998, 0.752, 20.955], [7.527, 0.749, 21.154], [0.113, 1.808, 15.695], [4.999, 7.751, 20.953], [3.746, 7.754, 22.537], [3.749, 4.254, 22.541], [8.661, 1.77, 18.175], [3.535, 9.791, 17.8], [2.54, 8.039, 15.623], [1.163, 6.006, 21.434], [5.378, 0.404, 17.988], [5.967, 9.332, 19.16], [6.412, 6.0, 21.439], [7.526, 7.753, 21.152], [4.998, 4.252, 20.957], [10.25, 0.753, 20.954], [1.323, 9.404, 19.302], [10.295, 6.006, 22.907], [0.643, 7.392, 15.5], [5.067, 0.367, 16.038], [1.639, 2.546, 19.32], [2.276, 7.757, 21.146], [2.278, 0.756, 21.148], [0.088, 8.664, 17.012], [6.412, 2.499, 21.44], [3.643, 3.555, 19.276], [1.16, 9.506, 21.434], [6.944, 2.524, 19.16], [1.868, 0.611, 18.359], [10.29, 9.506, 22.909], [1.163, 2.505, 21.436], [2.601, 2.506, 22.966], [2.755, 4.754, 18.146], [4.451, 5.007, 15.633], [1.122, 6.217, 19.398], [0.609, 2.934, 14.129], [5.037, 9.502, 22.907], [9.0, 4.25, 22.537], [5.043, 2.502, 22.914], [5.045, 6.006, 22.913], [7.848, 9.502, 22.972], [2.277, 4.255, 21.15], [0.165, 6.127, 17.079], [7.412, 4.568, 18.627], [10.249, 4.251, 20.951], [3.39, 9.836, 15.65], [5.673, 5.91, 11.279], [5.227, 4.162, 18.036], [7.131, 8.249, 16.5], [7.915, 1.492, 12.492], [2.688, 7.566, 13.049], [9.178, 8.09, 14.864], [4.348, 6.074, 13.213], [3.269, 2.972, 16.151], [5.96, 2.504, 11.718], [1.943, 1.369, 11.903], [4.914, 6.927, 17.523], [1.984, 0.688, 16.14], [7.292, 6.804, 14.743], [3.407, 7.816, 19.001], [7.152, 2.1, 14.626]]}, "structure_after_r2SCAN": {"cell_angstrom": [10.5, 10.5, 28.0], "elements": "Si Si O O O O Si Si O Si Si Si O O Si O O O O O Si Si Si O Si Si O O Si Si O Si O O O O O Si Si O O O O O O O O O O O Si O Si O O O Si O O O Si O O O O O O O O Si Si O O O O O Hf Hf Hf O O O Hf O O O O O Hf O Hf O Hf O O O O Hf O O Hf O Hf Hf Hf O O Hf Hf O Hf O O O O O Hf O O O O O Hf Hf Hf O Hf O Hf O O O O O O Hf O O O O O Hf O Hf Ca O O O Ca O O Na Ca Ca O O Ca Ca Na", "tags": "111011101000100000101010100111110001000011100110010010100101111001100101112111111212122221212121122212221112112222121112212121122211112222221121111111111111111", "positions_angstrom": [[9.301, 0.997, 11.734], [8.172, 1.01, 9.02], [2.094, 5.752, 9.431], [2.651, 1.291, 7.024], [3.83, 9.435, 13.538], [9.459, -0.187, 14.801], [4.472, 9.894, 12.078], [8.625, 1.405, 5.914], [10.414, 0.128, 12.6], [2.862, 2.906, 6.954], [1.826, 6.92, 8.307], [10.411, 3.842, 5.864], [8.636, 9.062, 12.32], [6.499, 3.457, 7.188], [7.624, 4.631, 7.232], [4.256, 3.054, 6.033], [7.015, 5.874, 6.408], [8.949, 10.359, 5.492], [6.935, 7.131, 12.509], [7.37, 8.236, 5.366], [9.801, 9.269, 13.482], [3.783, 0.12, 7.061], [2.909, 4.358, 9.779], [3.461, 9.398, 6.03], [7.276, 8.466, 11.72], [7.291, 8.768, 8.572], [8.755, 1.414, 7.557], [8.646, 2.215, 15.996], [0.321, 3.703, 11.037], [8.153, 3.953, 10.012], [10.301, 2.291, 11.538], [4.324, 4.574, 13.77], [2.096, 7.242, 5.161], [6.136, 8.044, 7.682], [7.091, 1.838, 5.428], [5.546, 3.581, 13.546], [9.135, 4.276, 6.777], [0.604, 6.722, 5.648], [6.324, 7.329, 6.218], [3.176, 3.6, 8.413], [2.887, 3.766, 13.468], [0.707, 8.406, 13.525], [7.599, 2.424, 9.635], [7.843, 4.937, 8.795], [9.776, 2.42, 5.282], [7.349, 8.096, 10.076], [1.703, 8.304, 9.144], [1.421, 3.504, 6.447], [3.222, 7.095, 7.484], [9.767, 4.187, 9.962], [3.409, 7.758, 6.006], [8.639, 8.682, 7.613], [4.992, 5.302, 16.745], [4.869, 7.239, 5.497], [3.59, 8.931, 11.0], [10.0, 7.893, 5.383], [8.78, 8.806, 5.964], [1.81, 0.237, 10.194], [7.026, 10.352, 8.82], [7.35, 4.345, 11.306], [1.313, 4.231, 13.624], [6.038, 9.515, 11.898], [1.815, 3.375, 10.521], [5.224, 0.85, 6.837], [3.758, 9.966, 8.522], [0.577, 4.744, 12.246], [4.249, 4.42, 10.603], [0.204, 5.249, 5.028], [0.657, 6.54, 7.266], [2.664, 9.542, 9.684], [5.748, 2.313, 6.316], [9.156, 0.452, 10.168], [0.824, 3.047, 16.524], [3.591, 1.672, 18.174], [7.576, 2.337, 22.708], [6.653, 5.196, 16.53], [8.57, 9.227, 16.35], [0.391, 4.342, 17.907], [9.951, 7.386, 18.513], [4.256, 0.956, 11.893], [10.196, 0.651, 17.468], [2.326, 5.842, 22.702], [6.692, 7.542, 18.206], [10.018, 2.34, 22.651], [7.248, 0.232, 17.075], [7.578, 5.836, 22.703], [2.32, 9.341, 22.706], [9.972, 7.592, 20.694], [8.723, 7.589, 22.281], [8.336, 6.161, 18.52], [6.136, 9.337, 21.181], [8.97, 3.529, 18.265], [8.724, 0.586, 22.283], [1.27, 5.561, 14.492], [7.249, 4.084, 20.892], [6.036, 5.841, 19.2], [8.405, 8.726, 18.368], [3.47, 0.588, 22.281], [4.722, 0.587, 20.696], [7.251, 0.584, 20.895], [-0.034, 1.63, 15.434], [4.722, 7.586, 20.694], [3.47, 7.59, 22.278], [3.472, 4.089, 22.283], [8.482, 1.591, 17.866], [3.398, 9.709, 17.662], [2.429, 7.946, 15.562], [0.886, 5.842, 21.175], [5.256, 0.413, 17.895], [5.809, 9.236, 18.942], [6.136, 5.836, 21.18], [7.25, 7.588, 20.893], [4.722, 4.087, 20.698], [9.973, 0.588, 20.695], [1.121, 9.262, 19.065], [10.019, 5.841, 22.648], [0.559, 7.25, 15.331], [4.885, 0.439, 15.944], [1.347, 2.414, 19.088], [2.0, 7.592, 20.887], [2.001, 0.591, 20.89], [-0.084, 8.466, 16.837], [6.135, 2.334, 21.181], [3.339, 3.456, 19.037], [0.884, 9.341, 21.176], [6.603, 2.238, 18.808], [1.679, 0.479, 18.166], [10.014, 9.341, 22.651], [0.887, 2.34, 21.178], [2.325, 2.341, 22.707], [2.469, 4.641, 17.885], [4.198, 4.873, 15.41], [0.852, 6.031, 19.15], [0.649, 2.79, 13.957], [4.761, 9.337, 22.649], [8.723, 4.085, 22.279], [4.767, 2.337, 22.655], [4.769, 5.841, 22.654], [7.571, 9.337, 22.714], [2.001, 4.09, 20.892], [-0.137, 5.935, 16.811], [7.121, 4.375, 18.386], [9.973, 4.086, 20.693], [3.294, 9.752, 15.561], [5.767, 5.891, 11.102], [4.942, 4.036, 17.809], [7.013, 7.987, 16.264], [7.933, 1.407, 12.426], [2.699, 7.494, 12.93], [9.12, 7.92, 14.63], [4.35, 5.994, 13.021], [3.097, 2.833, 15.946], [5.994, 2.471, 11.625], [1.984, 1.373, 11.952], [4.718, 6.803, 17.283], [1.823, 0.543, 15.928], [7.32, 6.482, 14.577], [3.086, 7.662, 18.681], [6.88, 1.77, 14.551]]}, "run_times": ["melt and quench of 2 cells with the learned potential PET-MAD, 64 runs (159 atoms): 2,047 to 5,089 s each on 4 vCPUs (AMD EPYC, Intel Xeon).", "r²SCAN relaxation, 128 runs (159 atoms): 94 to 1,174 s each on 16 vCPUs (AMD EPYC, Intel Xeon).", "HSE06 single point, 4 runs (159 atoms): 416 to 817 s each on 16 vCPUs (AMD EPYC, Intel Xeon)."]}